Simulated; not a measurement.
{"material": "amorphous Si₆₆Ca₃₄ oxynitride with 52% N", "family": "silicate glasses and oxynitrides", "design": {"base": "Si", "second": "Ca", "second_percent": 34, "third": null, "third_percent": 0, "fourth": null, "fourth_percent": 0, "nitrogen": 52}, "nominal_atomic_percent": {"Ca": 14.67, "N": 29.56, "O": 27.29, "Si": 28.48}, "method": "One cell of this glass, which learned potentials quenched from the melt and DFT then relaxed. One cell's values scatter about the glass's. Springs kept the hot anions from pairing. So fast a quench leaves more disorder than a real glass has, and the composition may really crystallise or unmix. VASP then calculated the cells in r²SCAN+rVV10 at one k-point, without spin. A cell counts as relaxed if no force is over 0.15 eV/Å. A learned potential proposes how the ions follow a strain or a field, and directions in which it slides are pinned. That can leave one cell's modulus a fifth too high. The moduli are Voigt's averages, an upper bound. Neighbours are counted within 1.32 times the cation's usual distance to its three nearest anions, and their means are over the cations. The mean bond length averages each kind of bond's median. The formation energy is from the elements' crystals and molecules, whose runs had their own cutoff and k-meshes, with no correction. The electrons' responses are plain r²SCAN's. The spectrum is of independent electrons on a finer mesh, with the empty bands raised by HSE06's shift. Tauc's line is fitted where α is 30,000 to 200,000 per cm, and no gap is given where it ends well below the cells' lowest transitions. The index is at 633 nm, from ε∞ in a finite field, with that spectrum's dispersion.", "check_against_measurements": {"summary": "Against measurements on dense films and bulk glasses of oxides and oxynitrides, this method's mean error, and its root-mean-square error in a change, were: density 1% low and 5% (45 cases); Young's modulus 18% low and 21% (29 cases); index 1% high and 3% (34 cases); dielectric constant κ 3% low and 37% (76 cases); Tauc gap 13% low and 23% (31 cases, and 1 with no value). Over amorphous materials of all sorts, they were 1% high and 2% for 50 bond lengths, and 1% high and 13% for 53 coordination numbers. No formation energy or thermal conductivity was compared.", "properties": {"density": {"bar": "met", "least_change_taken_as_resolved": "12%"}, "Young's modulus": {"bar": "missed, with an error in a change of 21% (23% among films), against a bar of 11% and 64% for predicting no change", "least_change_taken_as_resolved": "26%"}, "refractive index": {"bar": "missed, with an error in a change of 4.1% among films, against a bar of 3.5% and 19% for predicting no change", "least_change_taken_as_resolved": "7%"}, "dielectric constant κ": {"bar": "missed, with an error in a change of 37% (45% among films), against a bar of 15% and 90% for predicting no change", "least_change_taken_as_resolved": "45%"}, "Tauc gap": {"bar": "missed, with an error in a change of 23%, against a bar of 9% and 39% for predicting no change", "least_change_taken_as_resolved": "26%"}, "mean bond length": {"bar": "missed, with an error in a change of 2.7% among films, against a bar of 2% and 22% for predicting no change", "least_change_taken_as_resolved": "4%"}, "mean coordination number": {"bar": "missed, with an error in a change of 13% (15% among films), against a bar of 10% and 69% for predicting no change", "least_change_taken_as_resolved": "17%"}}}, "atoms_in_the_cell": {"Ca": 15, "N": 30, "O": 28, "Si": 29}, "density_g_per_cm3": 2.974, "youngs_modulus_gpa": 126.18, "mean_coordination": 4.773, "mean_bond_length_angstrom": 2.034, "formation_energy_ev_per_atom": -2.181, "bulk_modulus_gpa": 105.735, "shear_modulus_gpa": 48.49, "failures": [], "structure_from_the_learned_potential": {"cubic_cell_side_angstrom": 10.862, "positions_angstrom": {"Ca": [[0.046, 3.754, 1.157], [5.515, 10.472, 7.342], [0.924, 4.548, 4.246], [0.406, 9.217, 4.435], [9.863, 1.039, 7.001], [4.346, 1.955, 4.877], [3.217, 7.446, 3.384], [2.587, 9.768, 0.125], [8.471, 2.82, 9.486], [3.903, 2.695, 8.084], [8.624, 6.341, 10.221], [7.8, 9.875, 4.946], [2.128, 7.2, 6.783], [10.011, 9.117, 8.754], [7.513, 1.862, 2.334]], "N": [[4.834, 8.397, 10.219], [10.343, 0.992, 9.552], [0.383, 10.74, 1.392], [6.809, 5.181, 0.146], [3.067, 1.129, 1.824], [6.74, 8.755, 0.87], [0.225, 6.895, 8.616], [7.029, 6.079, 7.63], [1.151, 8.071, 2.334], [4.054, 9.223, 1.86], [2.137, 5.436, 2.132], [10.295, 5.824, 2.989], [0.01, 6.087, 0.432], [6.511, 2.482, 10.681], [4.067, 3.955, 0.541], [9.384, 8.418, 1.881], [7.87, 3.249, 7.174], [0.169, 2.561, 5.74], [1.613, 2.497, 10.793], [4.219, 6.737, 8.009], [7.574, 8.45, 9.039], [4.867, 6.497, 1.625], [2.672, 6.719, 10.471], [0.51, 2.272, 2.999], [4.438, 10.729, 4.102], [1.695, 0.333, 4.146], [3.223, 10.837, 6.671], [6.762, 2.409, 4.612], [9.456, 5.563, 6.552], [2.825, 3.355, 5.966]], "O": [[7.247, 5.068, 5.119], [4.735, 4.206, 4.238], [0.617, 10.013, 7.278], [7.79, 10.469, 2.81], [8.769, 10.415, 0.32], [5.581, 0.634, 1.507], [6.11, 10.707, 9.781], [8.896, 8.144, 6.849], [7.577, 6.589, 2.4], [9.968, 0.295, 4.793], [5.274, 4.339, 9.019], [5.482, 1.808, 6.9], [9.733, 4.573, 9.086], [2.066, 0.245, 9.215], [6.424, 8.66, 6.467], [9.335, 2.082, 0.907], [7.665, 0.581, 6.588], [8.845, 7.616, 4.432], [0.504, 8.623, 10.625], [0.993, 4.736, 7.255], [4.111, 1.476, 10.293], [6.616, 4.255, 2.635], [4.963, 4.678, 6.627], [2.684, 8.791, 8.601], [2.585, 8.788, 5.051], [0.3, 7.332, 5.568], [1.466, 2.357, 8.099], [2.925, 5.928, 5.097]], "Si": [[3.033, 10.347, 5.016], [5.704, 3.978, 10.584], [3.365, 5.566, 0.965], [9.975, 0.7, 0.356], [1.336, 3.211, 6.711], [3.173, 2.379, 0.522], [0.711, 6.409, 1.971], [2.136, 10.224, 7.798], [6.433, 9.065, 10.068], [1.086, 1.575, 9.497], [7.338, 7.818, 7.48], [5.383, 5.589, 7.909], [8.096, 9.523, 1.567], [0.108, 8.967, 1.394], [10.524, 5.416, 7.958], [9.081, 6.981, 2.899], [3.681, 7.567, 9.298], [0.904, 6.925, 10.175], [4.329, 10.789, 2.427], [5.098, 8.181, 1.085], [6.458, 5.633, 1.707], [3.779, 4.659, 5.512], [7.004, 2.078, 6.302], [1.455, 0.944, 2.48], [5.648, 1.088, 10.769], [9.63, 7.07, 5.807], [0.282, 1.427, 4.496], [7.894, 4.854, 6.647], [6.396, 4.002, 4.243]]}}, "structure_relaxed_by_dft": {"cubic_cell_side_angstrom": 10.844, "positions_angstrom": {"Ca": [[0.006, 3.76, 1.145], [5.508, 10.441, 7.307], [0.912, 4.545, 4.25], [0.394, 9.216, 4.454], [9.826, 1.053, 6.989], [4.341, 1.956, 4.843], [3.212, 7.435, 3.391], [2.585, 9.747, 0.12], [8.456, 2.817, 9.485], [3.91, 2.685, 8.059], [8.616, 6.343, 10.198], [7.796, 9.866, 4.925], [2.123, 7.198, 6.765], [9.991, 9.115, 8.741], [7.5, 1.856, 2.328]], "N": [[4.823, 8.395, 10.195], [10.325, 0.99, 9.528], [0.38, 10.722, 1.391], [6.825, 5.165, 0.151], [3.063, 1.122, 1.83], [6.729, 8.741, 0.86], [0.222, 6.893, 8.598], [7.022, 6.06, 7.624], [1.152, 8.061, 2.339], [4.039, 9.196, 1.865], [2.133, 5.426, 2.147], [10.271, 5.81, 2.985], [0.015, 6.08, 0.435], [6.501, 2.478, 10.672], [4.059, 3.949, 0.551], [9.366, 8.401, 1.886], [7.86, 3.231, 7.162], [0.153, 2.576, 5.732], [1.604, 2.489, 10.783], [4.21, 6.729, 7.984], [7.563, 8.451, 9.006], [4.859, 6.481, 1.608], [2.67, 6.714, 10.463], [0.512, 2.287, 2.991], [4.445, 10.699, 4.108], [1.691, 0.347, 4.149], [3.219, 10.822, 6.667], [6.754, 2.4, 4.599], [9.453, 5.538, 6.539], [2.816, 3.34, 5.932]], "O": [[7.247, 5.058, 5.109], [4.738, 4.212, 4.228], [0.612, 9.987, 7.249], [7.769, 10.459, 2.796], [8.762, 10.379, 0.304], [5.57, 0.62, 1.5], [6.112, 10.701, 9.751], [8.894, 8.119, 6.844], [7.545, 6.598, 2.416], [9.939, 0.31, 4.788], [5.26, 4.33, 9.014], [5.462, 1.798, 6.869], [9.724, 4.561, 9.077], [2.055, 0.239, 9.202], [6.415, 8.629, 6.427], [9.311, 2.068, 0.906], [7.64, 0.566, 6.575], [8.827, 7.608, 4.431], [0.503, 8.61, 10.604], [1.012, 4.733, 7.255], [4.098, 1.471, 10.273], [6.62, 4.243, 2.623], [4.952, 4.65, 6.628], [2.662, 8.77, 8.59], [2.571, 8.775, 5.049], [0.308, 7.306, 5.543], [1.475, 2.351, 8.081], [2.922, 5.924, 5.101]], "Si": [[3.029, 10.334, 5.015], [5.698, 3.972, 10.579], [3.355, 5.559, 0.97], [9.964, 0.69, 0.35], [1.335, 3.207, 6.696], [3.165, 2.377, 0.534], [0.712, 6.4, 1.977], [2.129, 10.201, 7.785], [6.424, 9.057, 10.043], [1.083, 1.577, 9.479], [7.325, 7.796, 7.457], [5.375, 5.575, 7.902], [8.083, 9.502, 1.56], [0.106, 8.954, 1.399], [10.515, 5.41, 7.946], [9.061, 6.969, 2.897], [3.673, 7.552, 9.281], [0.904, 6.917, 10.157], [4.322, 10.763, 2.43], [5.091, 8.167, 1.08], [6.448, 5.628, 1.704], [3.777, 4.649, 5.504], [6.988, 2.069, 6.288], [1.448, 0.949, 2.48], [5.635, 1.087, 10.748], [9.62, 7.047, 5.796], [0.271, 1.447, 4.487], [7.888, 4.836, 6.642], [6.397, 3.995, 4.23]]}}, "run_times": ["melt and quench on the learned potential PET-MAD-S 1.6 (with VASP's single points, to correct its pressure), 6 runs (100 to 102 atoms): 3,971 to 7,494 s each on 4 vCPUs (AMD EPYC, Intel Xeon).", "r²SCAN+rVV10 relaxation in VASP, 6 runs (100 to 102 atoms): 260 to 2,015 s each on 16 vCPUs (AMD EPYC, Intel Xeon).", "r²SCAN response to a field in VASP, 4 runs (100 to 102 atoms): 1,650 to 2,197 s each on 16 vCPUs (AMD EPYC).", "r²SCAN+rVV10 force constants in VASP, 4 runs (100 to 102 atoms): 516 to 923 s each on 16 vCPUs (AMD EPYC, Intel Xeon).", "r²SCAN+rVV10 elastic constants in VASP, 6 runs (100 to 102 atoms): 835 to 1,345 s each on 16 vCPUs (AMD EPYC, Intel Xeon).", "HSE06 levels in VASP, 4 runs (100 to 102 atoms): 132 to 231 s each on 16 vCPUs (AMD EPYC, Intel Xeon).", "r²SCAN optical spectrum in VASP, 4 runs (100 to 102 atoms): 551 to 714 s each on 16 vCPUs (AMD EPYC, Intel Xeon).", "r²SCAN response to a field in VASP (again, by damped steps, as the Born charges had missed their sum rule) (102 atoms): 3,005 s on 16 vCPUs (AMD EPYC)."]}